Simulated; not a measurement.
{"formula": "Li2PtH6", "space_group": "Fm-3m", "property": "infrared spectrum", "method": {"name": "r²SCAN, from the harmonic vibrations at Γ and the Born charges", "program": "dft", "known_error": "In our tests of r²SCAN on 200 measured infrared and Raman lines of 41 crystals, half of the frequencies were within 1.6% and nine in ten within 7%, soft ones worst, but no intensity was compared with a measurement."}, "notes": ["By symmetry, the optical modes are A1g + Eg + 2T2g, seen in Raman spectra alone; 3T1u, seen in infrared spectra alone; and T1g + T2u, seen in neither.", "Only a few kinds of bond are examined in naming a mode's motion, so it may also stretch others.", "The lines are at their harmonic, transverse frequencies. Stability away from Γ wasn't calculated. Intensities are areas, averaged over directions and for a mole of the formula as it's written. A relative one has the largest as 100, and is null where symmetry forbids the line. Only the main shares of the kinetic energy are given.", "The values leave out spin–orbit coupling.", "The remaining notes are on the crystal's structure and ground state.", "The gap in r²SCAN is typically 20 to 30% too narrow, by our tests."], "caution": "Some of these results are doubtful; see the notes after them.", "structure": {"cell": {"a": 6.692}, "sites": [["Li", "8c", 0.25, 0.25, 0.25], ["Pt", "4a", 0, 0, 0], ["H", "24e", 0.2436, 0, 0]], "relaxed_in": "r²SCAN", "starting_structure": "a calculated one from the Materials Project"}, "values": {"infrared_active_lines": 3, "strongest_line_cm-1": 1888, "its_intensity_km_per_mol": 3994, "total_intensity_km_per_mol": 5308, "highest_polar_longitudinal_frequency_cm-1": 1950, "lines": [{"frequency_cm-1": 40, "symmetry": "T1g", "relative_intensity": null, "raman_active": false, "kinetic_energy": "H 100%", "motion": "turns PtH₆ groups"}, {"frequency_cm-1": 168, "symmetry": "T1u", "relative_intensity": 26, "raman_active": false, "kinetic_energy": "Li 93%"}, {"frequency_cm-1": 217, "symmetry": "T2g", "relative_intensity": null, "raman_active": true, "kinetic_energy": "Li 100%"}, {"frequency_cm-1": 832, "symmetry": "T2u", "relative_intensity": null, "raman_active": false, "kinetic_energy": "H 100%", "motion": "bends PtH₆ groups"}, {"frequency_cm-1": 840, "symmetry": "T2g", "relative_intensity": null, "raman_active": true, "kinetic_energy": "H 100%", "motion": "bends PtH₆ groups"}, {"frequency_cm-1": 899, "symmetry": "T1u", "relative_intensity": 7, "raman_active": false, "kinetic_energy": "H 98%", "motion": "bends PtH₆ groups"}, {"frequency_cm-1": 1888, "symmetry": "T1u", "relative_intensity": 100, "raman_active": false, "kinetic_energy": "H 99%", "motion": "stretches Pt–H antisymmetrically"}, {"frequency_cm-1": 2195, "symmetry": "Eg", "relative_intensity": null, "raman_active": true, "kinetic_energy": "H 100%", "motion": "stretches Pt–H antisymmetrically"}, {"frequency_cm-1": 2213, "symmetry": "A1g", "relative_intensity": null, "raman_active": true, "kinetic_energy": "H 100%", "motion": "stretches Pt–H symmetrically"}]}, "ground_state": {"method": "r²SCAN", "program": "dft", "energy_above_hull_meV_per_atom": 0, "magnetic_order": "none"}, "notes_on_the_results": {"notes": ["The Born charges, as means over directions and each element's atoms, are 1.06 for Li, −1.03 for Pt and −0.18 for H. A line's dipole needn't follow from the mean Born charges, since their principal values run from −0.84 to 0.15 for H. A flat surface's strongest phonon polariton, at which the permittivity is −1, lies at 1938 cm⁻¹.", "The lowest vibration at Γ, at 40 cm⁻¹, is too near zero to tell whether the crystal would distort."]}, "run_times": {"this_property": ["r²SCAN DFPT Γ-point phonons, permittivity and Born charges with their ground state (9 atoms, 5×5×5 k-mesh, 6×6×6 k-mesh for the field's response in a reduced basis, 10×10×10 k-mesh for the sum of the electric susceptibility): 71 s on 4 vCPUs (Intel Xeon)."]}}